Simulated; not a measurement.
{"material": "amorphous Al₁O₀.₆N₀.₆ on Si₃Ge", "family": "amorphous insulators on silicon, germanium and other cubic channels", "design": {"channel": "Si3Ge", "host": "Al", "guest": "Al", "share": 0.5, "nitrogen": 0.5}, "what": "one periodic stack of amorphous Al₁O₀.₆N₀.₆ and Si₃Ge(001), with two interfaces", "formula": "Al71Ge24N49O49Si64", "method": "A stack is periodic, with two abrupt interfaces on Si₃Ge(001), and has no native oxide, interlayer, hydrogen or fixed charge. The insulator has just enough extra anions to take the electrons of the faces' cut bonds. The channel is an unstrained, ordered cell of eight atoms, and not a random alloy. The insulator was melted and quenched between the faces by the learned potential PET-MAD, with every mass set to 25 u, under restraints that keep the channel whole, its back bonds free of anions, the anions apart and the film unpolarised. Then r²SCAN relaxed it for up to about eight steps at one k-point, with the channel's inner planes held, and lined up the two sides by the potentials at their atoms. The insulator's edges are medians over 6 cells of the glass alone, which PET-MAD quenched and r²SCAN relaxed. They are from PBE0 with 1/ε∞ of exact exchange, in one snapshot of PET-MAD's zero-point and 300 K vibrations. The channel's edges are HSE06's at r²SCAN's lattice, with the valence edge raised as spin–orbit coupling raises r²SCAN's. The code is our DFT code, but for the channel's lattice and spin–orbit shift and the glass's ε∞, which are VASP's.", "check_against_measurements": {"summary": "This method failed its check, against internal photoemission from one group on 12 channels and photoemission from seven groups on silicon. Between channels, a change in the insulator's conduction edge over the channel's valence edge was 0.68 eV off (root mean square), where 0.5 was allowed and predicting no change gives 0.70. A change of insulator was 0.69 eV off for electrons, against 0.64, and 0.87 for holes, against 0.92. Without silica, both were about twice as far off as predicting no change. Against internal photoemission, the conduction edges of insulators other than silica lay 0.5 eV too low on silicon, on average, and 0.5 eV too high on germanium. Barriers for holes were 0.7 eV too high on average, and Al₂O₃'s and HfO₂'s on silicon 0.9 to 2.3 eV too high. Nine of the alloy channels weren't compared, SiGe among them. The channel's gap, which the barrier for electrons subtracts, is unchecked, as are the density, the permittivity and the bonds.", "properties": {}}, "caveats": ["The potential feels no long-range field, and it sets where the ions near the interface end up, and so the interface's dipole. Melting eight pairs again in r²SCAN moved their mean barriers by up to 0.7 eV, and the standard errors leave that out.", "A stack has a gap if r²SCAN gives it over 0.3 eV at its one k-point. The others are averaged in, and the mean is unsound if they are the majority.", "By our own rule, a cell is partly crystallised if its cations' strongest Bragg peak is over half a perfect crystal's. Glassy ones have 0.15 to 0.4 of it, and some lie between.", "The hybrid's gaps of these glasses can miss those of real films by about 2 eV either way. Silica's is 9.9 eV against a measured 8.9 (Afanas'ev and Stesmans, 2000)."], "against_photoemission": "This very pair wasn't compared. In the check's Al₂O₃ on Si, the insulator's conduction edge over the channel's valence edge is 1.37 eV below the median of 4 series of measurements (whose values span 0.6 eV), and the barrier for holes is 1.87 eV above the median of 6 series of measurements (whose values span 1.0 eV). In the check's AlN on Si, the insulator's conduction edge over the channel's valence edge is 1.70 eV below one group's measured value, and the barrier for holes is 0.53 eV below what follows from that group's gap of the insulator. Nitrogen moves the valence edge, and this design may miss by another amount.", "this_stack": {"electron_barrier_ev": null, "hole_barrier_ev": null, "r2scan_gap_at_one_k_point_ev": 0.382}, "mean_of_all_stacks": {"electron_barrier_ev": null, "hole_barrier_ev": null, "percent_with_a_gap": 60.0}, "partly_crystallised": false, "strongest_bragg_peak_of_the_cations": 0.262, "mean_atom_of_the_channel_faces": {"bonds_to_insulator_anions": 1.875, "bonds_to_insulator_cations": 0.375, "bonds_along_the_face": 0.0, "share_with_under_four_bonds": 0.125}, "largest_force_left_ev_angstrom": 0.086, "quench_ps": 13.8, "structure_from_learned_potential": {"lattice_angstrom": [[10.99, 0.0, 0.0], [0.0, 10.99, 0.0], [0.0, 0.0, 32.822]], "sites_fractional": [["Si", 0.9763, 0.9968, 0.4229], ["Si", 0.2737, 0.2793, 0.4127], ["Si", 0.9693, 0.495, 0.4162], ["Si", 0.2699, 0.7763, 0.432], ["Si", 0.4775, 0.9811, 0.4173], ["Si", 0.7481, 0.2998, 0.4229], ["Si", 0.4689, 0.4998, 0.4241], ["Si", 0.7606, 0.7936, 0.4168], ["Ge", 0.1159, 0.3811, 0.3766], ["Si", 0.3709, 0.1226, 0.3756], ["Ge", 0.1219, 0.8784, 0.3838], ["Si", 0.3634, 0.6354, 0.382], ["Ge", 0.6077, 0.3914, 0.3783], ["Si", 0.8657, 0.1406, 0.3828], ["Ge", 0.6175, 0.8829, 0.3734], ["Si", 0.865, 0.6374, 0.3772], ["Si", 0.9953, 0.2486, 0.3362], ["Ge", 0.2445, 0.9972, 0.3353], ["Si", 0.0024, 0.7521, 0.3371], ["Ge", 0.2497, 0.5058, 0.3359], ["Si", 0.4999, 0.2489, 0.3358], ["Ge", 0.7545, 0.0102, 0.3355], ["Si", 0.494, 0.7467, 0.336], ["Ge", 0.7473, 0.5041, 0.3351], ["Si", 0.1236, 0.1264, 0.293], ["Si", 0.3764, 0.3736, 0.293], ["Si", 0.1236, 0.6264, 0.293], ["Si", 0.3764, 0.8736, 0.293], ["Si", 0.6236, 0.1264, 0.293], ["Si", 0.8764, 0.3736, 0.293], ["Si", 0.6236, 0.6264, 0.293], ["Si", 0.8764, 0.8736, 0.293], ["Si", 0.9986, 0.0014, 0.252], ["Si", 0.2514, 0.2486, 0.252], ["Si", 0.9986, 0.5014, 0.252], ["Si", 0.2514, 0.7486, 0.252], ["Si", 0.4986, 0.0014, 0.252], ["Si", 0.7514, 0.2486, 0.252], ["Si", 0.4986, 0.5014, 0.252], ["Si", 0.7514, 0.7486, 0.252], ["Ge", 0.1236, 0.3736, 0.2102], ["Si", 0.3764, 0.1264, 0.2102], ["Ge", 0.1236, 0.8736, 0.2102], ["Si", 0.3764, 0.6264, 0.2102], ["Ge", 0.6236, 0.3736, 0.2102], ["Si", 0.8764, 0.1264, 0.2102], ["Ge", 0.6236, 0.8736, 0.2102], ["Si", 0.8764, 0.6264, 0.2102], ["Si", 0.9986, 0.2486, 0.1674], ["Ge", 0.2514, 0.0014, 0.1674], ["Si", 0.9986, 0.7486, 0.1674], ["Ge", 0.2514, 0.5014, 0.1674], ["Si", 0.4986, 0.2486, 0.1674], ["Ge", 0.7514, 0.0014, 0.1674], ["Si", 0.4986, 0.7486, 0.1674], ["Ge", 0.7514, 0.5014, 0.1674], ["Si", 0.1236, 0.1264, 0.1256], ["Si", 0.3764, 0.3736, 0.1256], ["Si", 0.1236, 0.6264, 0.1256], ["Si", 0.3764, 0.8736, 0.1256], ["Si", 0.6236, 0.1264, 0.1256], ["Si", 0.8764, 0.3736, 0.1256], ["Si", 0.6236, 0.6264, 0.1256], ["Si", 0.8764, 0.8736, 0.1256], ["Si", 1.0, 0.0051, 0.0847], ["Si", 0.2541, 0.2517, 0.0817], ["Si", 0.0049, 0.4995, 0.0816], ["Si", 0.2506, 0.749, 0.0836], ["Si", 0.5029, 0.9989, 0.0879], ["Si", 0.7538, 0.2489, 0.0854], ["Si", 0.4995, 0.5, 0.083], ["Si", 0.7524, 0.7474, 0.0848], ["Ge", 0.1258, 0.3705, 0.0341], ["Si", 0.3981, 0.1292, 0.0459], ["Ge", 0.1281, 0.8839, 0.0427], ["Si", 0.3887, 0.6375, 0.0409], ["Ge", 0.624, 0.3646, 0.0419], ["Si", 0.8837, 0.1364, 0.0431], ["Ge", 0.6275, 0.8782, 0.0465], ["Si", 0.8839, 0.6368, 0.0415], ["Si", 0.9705, 0.2654, 0.991], ["Ge", 0.2859, 0.9938, 0.0045], ["Si", 0.9726, 0.7977, 0.0012], ["Ge", 0.2518, 0.5269, 0.9973], ["Si", 0.5473, 0.2035, 0.9975], ["Ge", 0.7557, 0.0052, 0.004], ["Si", 0.4982, 0.7829, 0.9989], ["Ge", 0.7656, 0.4892, 0.0025], ["Al", 0.4149, 0.9782, 0.4957], ["O", 0.752, 0.2223, 0.5731], ["N", 0.6935, 0.3658, 0.6432], ["Al", 0.3688, 0.8078, 0.692], ["O", 0.6697, 0.6198, 0.6638], ["O", 0.8677, 0.0375, 0.7595], ["Al", 0.2928, 0.6252, 0.6153], ["Al", 0.8451, 0.3699, 0.4896], ["N", 0.1269, 0.1234, 0.878], ["O", 0.0291, 0.5719, 0.4532], ["Al", 0.5858, 0.2648, 0.8254], ["O", 0.1937, 0.376, 0.8276], ["O", 0.7966, 0.5002, 0.5158], ["N", 0.5281, 0.5673, 0.4684], ["O", 0.6809, 0.8991, 0.6707], ["N", 0.5084, 0.2611, 0.7682], ["N", 0.9429, 0.3708, 0.7825], ["Al", 0.4444, 0.2306, 0.9124], ["N", 0.3735, 0.1744, 0.8313], ["Al", 0.4497, 0.3999, 0.568], ["N", 0.1901, 0.232, 0.5404], ["Al", 0.3024, 0.4747, 0.9045], ["Al", 0.153, 0.702, 0.9197], ["N", 0.2335, 0.7565, 0.5818], ["Al", 0.5088, 0.5814, 0.677], ["Al", 0.2417, 0.9059, 0.6123], ["Al", 0.0616, 0.5499, 0.6748], ["Al", 0.6533, 0.2101, 0.7495], ["Al", 0.854, 0.8555, 0.8498], ["Al", 0.1127, 0.3311, 0.7817], ["Al", 0.2025, 0.6239, 0.7375], ["Al", 0.4647, 0.6851, 0.7615], ["Al", 0.2702, 0.5285, 0.8162], ["Al", 0.8815, 0.8628, 0.5622], ["O", 0.1929, 0.4906, 0.7002], ["O", 0.0291, 0.751, 0.9552], ["Al", 0.7488, 0.0911, 0.61], ["Al", 0.5871, 0.0081, 0.6916], ["O", 0.1191, 0.0122, 0.6041], ["N", 0.8642, 0.8929, 0.9792], ["Al", 0.6364, 0.6859, 0.9171], ["Al", 0.5368, 0.307, 0.6543], ["N", 0.242, 0.5727, 0.9454], ["N", 0.9603, 0.2714, 0.5159], ["N", 0.0509, 0.0385, 0.4668], ["Al", 0.5919, 0.438, 0.5006], ["N", 0.9007, 0.7134, 0.8213], ["O", 0.2888, 0.2159, 0.6686], ["Al", 0.901, 0.6171, 0.8713], ["O", 0.7368, 0.8473, 0.5385], ["O", 0.8028, 0.1004, 0.9032], ["O", 0.6849, 0.786, 0.4632], ["O", 0.9606, 0.8624, 0.5156], ["Al", 0.8832, 0.5716, 0.5533], ["Al", 0.4287, 0.034, 0.8519], ["N", 0.5937, 0.6887, 0.7989], ["Al", 0.3819, 0.092, 0.6595], ["O", 0.1349, 0.5707, 0.7836], ["Al", 0.0973, 0.3755, 0.5361], ["Al", 0.3139, 0.3449, 0.4866], ["Al", 0.0837, 0.6649, 0.5821], ["N", 0.3911, 0.8768, 0.9811], ["N", 0.913, 0.4697, 0.6815], ["O", 0.0562, 0.1714, 0.7785], ["N", 0.7898, 0.2774, 0.7253], ["N", 0.9693, 0.9255, 0.8861], ["N", 0.4761, 0.0527, 0.9048], ["O", 0.5319, 0.7121, 0.7124], ["N", 0.2564, 0.0628, 0.956], ["Al", 0.5784, 0.8215, 0.8328], ["Al", 0.7711, 0.6957, 0.7807], ["N", 0.3731, 0.3813, 0.4352], ["N", 0.4038, 0.8569, 0.4451], ["Al", 0.8958, 0.9157, 0.7257], ["Al", 0.9749, 0.0286, 0.6288], ["Al", 0.6526, 0.1212, 0.9151], ["Al", 0.2288, 0.0907, 0.5657], ["Al", 0.101, 0.1771, 0.492], ["O", 0.4817, 0.2759, 0.6003], ["N", 0.8631, 0.8958, 0.4362], ["O", 0.2816, 0.0306, 0.7639], ["O", 0.2201, 0.2329, 0.4592], ["Al", 0.0967, 0.8432, 0.6931], ["O", 0.6316, 0.0465, 0.7421], ["N", 0.8014, 0.7834, 0.7343], ["O", 0.8327, 0.4727, 0.864], ["O", 0.1304, 0.5929, 0.6281], ["N", 0.4206, 0.885, 0.8269], ["Al", 0.8618, 0.1446, 0.5395], ["O", 0.3875, 0.6756, 0.6559], ["N", 0.8801, 0.0177, 0.5825], ["Al", 0.5953, 0.917, 0.55], ["O", 0.7822, 0.5367, 0.7664], ["Al", 0.9071, 0.838, 0.9285], ["N", 0.2051, 0.7467, 0.4846], ["Al", 0.6235, 0.1408, 0.4908], ["N", 0.4537, 0.4223, 0.6904], ["O", 0.8778, 0.3815, 0.9854], ["N", 0.6523, 0.1095, 0.9743], ["N", 0.597, 0.2633, 0.887], ["N", 0.3513, 0.0373, 0.6049], ["O", 0.4309, 0.9562, 0.6888], ["N", 0.4023, 0.5344, 0.7781], ["Al", 0.8134, 0.2831, 0.6718], ["Al", 0.2891, 0.8679, 0.7911], ["O", 0.7659, 0.0607, 0.5035], ["O", 0.1448, 0.929, 0.816], ["O", 0.622, 0.0022, 0.5955], ["N", 0.6862, 0.297, 0.4775], ["O", 0.6457, 0.5304, 0.9169], ["O", 0.061, 0.9165, 0.739], ["N", 0.5178, 0.0598, 0.4595], ["Al", 0.1335, 0.9515, 0.8706], ["Al", 0.2377, 0.242, 0.8563], ["Al", 0.7805, 0.5117, 0.649], ["Al", 0.4972, 0.112, 0.5908], ["Al", 0.4284, 0.3941, 0.7499], ["O", 0.9286, 0.7204, 0.5822], ["O", 0.6034, 0.4462, 0.5569], ["Al", 0.7159, 0.3764, 0.5867], ["O", 0.8619, 0.1461, 0.6479], ["O", 0.8029, 0.7346, 0.9011], ["N", 0.2527, 0.8392, 0.8992], ["Al", 0.1259, 0.5915, 0.4932], ["Al", 0.7276, 0.0248, 0.7883], ["O", 0.2294, 0.8609, 0.6644], ["O", 0.2433, 0.7229, 0.8221], ["Al", 0.3574, 0.9496, 0.931], ["O", 0.9693, 0.9225, 0.6706], ["O", 0.8233, 0.4995, 0.5966], ["N", 0.3127, 0.7591, 0.7434], ["N", 0.631, 0.4287, 0.8276], ["Al", 0.3043, 0.8036, 0.5317], ["N", 0.5507, 0.1422, 0.6601], ["N", 0.2894, 0.3068, 0.9069], ["Al", 0.7997, 0.437, 0.8111], ["O", 0.2046, 0.4519, 0.5009], ["O", 0.3607, 0.5059, 0.5914], ["O", 0.4704, 0.2745, 0.9636], ["Al", 0.8054, 0.8989, 0.4884], ["N", 0.253, 0.9687, 0.5235], ["Al", 0.0778, 0.6825, 0.8238], ["N", 0.2667, 0.3104, 0.7511], ["Al", 0.8663, 0.432, 0.7358], ["Al", 0.5181, 0.5479, 0.8232], ["N", 0.7304, 0.191, 0.8017], ["N", 0.7151, 0.9126, 0.8277], ["O", 0.5353, 0.7549, 0.8816], ["O", 0.591, 0.728, 0.9657], ["Al", 0.6889, 0.7604, 0.6953], ["N", 0.0179, 0.1986, 0.9486], ["N", 0.0649, 0.6357, 0.8778], ["Al", 0.2794, 0.3488, 0.6961], ["Al", 0.8873, 0.2063, 0.7724], ["Al", 0.5296, 0.7393, 0.4753], ["N", 0.475, 0.8261, 0.5238], ["O", 0.0828, 0.6871, 0.7045], ["Al", 0.9595, 0.1038, 0.9034], ["Al", 0.1209, 0.0277, 0.7732], ["N", 0.3745, 0.5612, 0.862], ["N", 0.0472, 0.5452, 0.5444], ["O", 0.4444, 0.3548, 0.5165], ["Al", 0.3596, 0.7489, 0.864], ["N", 0.8688, 0.3921, 0.4356], ["Al", 0.356, 0.1781, 0.775], ["Al", 0.1763, 0.1832, 0.9307], ["O", 0.5223, 0.077, 0.535], ["Al", 0.1092, 0.9067, 0.4951], ["Al", 0.6752, 0.4161, 0.8828]]}, "structure_after_r2scan": {"lattice_angstrom": [[10.99, 0.0, 0.0], [0.0, 10.99, 0.0], [0.0, 0.0, 32.822]], "sites_fractional": [["Si", 0.9777, 0.9914, 0.4221], ["Si", 0.274, 0.2737, 0.4111], ["Si", 0.9707, 0.4885, 0.415], ["Si", 0.2718, 0.7686, 0.4312], ["Si", 0.4781, 0.9749, 0.4175], ["Si", 0.7495, 0.2915, 0.4212], ["Si", 0.4731, 0.4951, 0.4221], ["Si", 0.763, 0.7872, 0.4148], ["Ge", 0.1163, 0.3763, 0.3759], ["Si", 0.3727, 0.1176, 0.3757], ["Ge", 0.1231, 0.876, 0.3833], ["Si", 0.3646, 0.6324, 0.3815], ["Ge", 0.6096, 0.3863, 0.3774], ["Si", 0.8662, 0.1358, 0.3828], ["Ge", 0.6178, 0.8791, 0.3732], ["Si", 0.8678, 0.6329, 0.3769], ["Si", 0.9936, 0.2461, 0.3355], ["Ge", 0.2452, 0.9963, 0.3346], ["Si", 0.002, 0.7502, 0.3363], ["Ge", 0.2501, 0.5037, 0.3353], ["Si", 0.4985, 0.2464, 0.3351], ["Ge", 0.7543, 0.008, 0.335], ["Si", 0.4928, 0.7458, 0.3352], ["Ge", 0.7482, 0.5025, 0.3344], ["Si", 0.1236, 0.1264, 0.293], ["Si", 0.3764, 0.3736, 0.293], ["Si", 0.1236, 0.6264, 0.293], ["Si", 0.3764, 0.8736, 0.293], ["Si", 0.6236, 0.1264, 0.293], ["Si", 0.8764, 0.3736, 0.293], ["Si", 0.6236, 0.6264, 0.293], ["Si", 0.8764, 0.8736, 0.293], ["Si", 0.9986, 0.0014, 0.252], ["Si", 0.2514, 0.2486, 0.252], ["Si", 0.9986, 0.5014, 0.252], ["Si", 0.2514, 0.7486, 0.252], ["Si", 0.4986, 0.0014, 0.252], ["Si", 0.7514, 0.2486, 0.252], ["Si", 0.4986, 0.5014, 0.252], ["Si", 0.7514, 0.7486, 0.252], ["Ge", 0.1236, 0.3736, 0.2102], ["Si", 0.3764, 0.1264, 0.2102], ["Ge", 0.1236, 0.8736, 0.2102], ["Si", 0.3764, 0.6264, 0.2102], ["Ge", 0.6236, 0.3736, 0.2102], ["Si", 0.8764, 0.1264, 0.2102], ["Ge", 0.6236, 0.8736, 0.2102], ["Si", 0.8764, 0.6264, 0.2102], ["Si", 0.9986, 0.2486, 0.1674], ["Ge", 0.2514, 0.0014, 0.1674], ["Si", 0.9986, 0.7486, 0.1674], ["Ge", 0.2514, 0.5014, 0.1674], ["Si", 0.4986, 0.2486, 0.1674], ["Ge", 0.7514, 0.0014, 0.1674], ["Si", 0.4986, 0.7486, 0.1674], ["Ge", 0.7514, 0.5014, 0.1674], ["Si", 0.1236, 0.1264, 0.1256], ["Si", 0.3764, 0.3736, 0.1256], ["Si", 0.1236, 0.6264, 0.1256], ["Si", 0.3764, 0.8736, 0.1256], ["Si", 0.6236, 0.1264, 0.1256], ["Si", 0.8764, 0.3736, 0.1256], ["Si", 0.6236, 0.6264, 0.1256], ["Si", 0.8764, 0.8736, 0.1256], ["Si", 0.0011, 0.0029, 0.0847], ["Si", 0.2564, 0.2479, 0.0819], ["Si", 0.0077, 0.495, 0.0815], ["Si", 0.2511, 0.7467, 0.0838], ["Si", 0.5059, 0.9955, 0.0874], ["Si", 0.755, 0.2468, 0.0849], ["Si", 0.5003, 0.4964, 0.0833], ["Si", 0.7536, 0.7452, 0.0852], ["Ge", 0.1251, 0.361, 0.0334], ["Si", 0.3964, 0.1216, 0.0451], ["Ge", 0.1277, 0.8797, 0.0424], ["Si", 0.3879, 0.6323, 0.0413], ["Ge", 0.6163, 0.3559, 0.0406], ["Si", 0.8825, 0.1302, 0.0426], ["Ge", 0.6278, 0.871, 0.0453], ["Si", 0.8867, 0.6345, 0.0419], ["Si", 0.97, 0.2546, 0.9908], ["Ge", 0.2865, 0.9843, 0.0041], ["Si", 0.9749, 0.7914, 0.001], ["Ge", 0.2524, 0.5183, 0.9982], ["Si", 0.543, 0.1915, 0.9962], ["Ge", 0.7564, 0.998, 0.0038], ["Si", 0.4975, 0.771, 0.9992], ["Ge", 0.7794, 0.4691, 0.0109], ["Al", 0.4196, 0.9671, 0.4966], ["O", 0.7665, 0.2115, 0.5687], ["N", 0.6957, 0.3383, 0.6413], ["Al", 0.3645, 0.7805, 0.692], ["O", 0.6656, 0.5903, 0.6647], ["O", 0.8658, 0.0125, 0.7571], ["Al", 0.2942, 0.6015, 0.6142], ["Al", 0.8508, 0.3606, 0.4872], ["N", 0.1163, 0.104, 0.878], ["O", 0.0313, 0.5566, 0.4537], ["Al", 0.6, 0.2427, 0.8253], ["O", 0.1906, 0.3535, 0.8264], ["O", 0.7974, 0.4871, 0.5151], ["N", 0.5323, 0.5561, 0.4676], ["O", 0.6623, 0.8664, 0.6696], ["N", 0.5064, 0.2329, 0.7713], ["N", 0.9424, 0.3441, 0.7819], ["Al", 0.4391, 0.2092, 0.9111], ["N", 0.3516, 0.1378, 0.831], ["Al", 0.4526, 0.378, 0.5664], ["N", 0.1881, 0.2127, 0.5418], ["Al", 0.3015, 0.4544, 0.9051], ["Al", 0.1544, 0.6864, 0.9204], ["N", 0.2377, 0.7344, 0.5806], ["Al", 0.5043, 0.5538, 0.6779], ["Al", 0.2451, 0.8818, 0.6119], ["Al", 0.0602, 0.5221, 0.6735], ["Al", 0.6502, 0.1834, 0.7492], ["Al", 0.8532, 0.8302, 0.8498], ["Al", 0.1118, 0.303, 0.7812], ["Al", 0.1944, 0.5992, 0.7371], ["Al", 0.46, 0.6564, 0.7623], ["Al", 0.2686, 0.5073, 0.8168], ["Al", 0.8878, 0.8478, 0.5593], ["O", 0.1893, 0.464, 0.7003], ["O", 0.0301, 0.74, 0.9552], ["Al", 0.7666, 0.0823, 0.6033], ["Al", 0.5774, 0.9824, 0.6902], ["O", 0.1235, 0.9879, 0.6042], ["N", 0.8646, 0.8836, 0.9786], ["Al", 0.6345, 0.6654, 0.9178], ["Al", 0.537, 0.2832, 0.6539], ["N", 0.2446, 0.557, 0.9452], ["N", 0.9686, 0.2619, 0.5119], ["N", 0.0553, 0.0276, 0.4665], ["Al", 0.5993, 0.4272, 0.4995], ["N", 0.9003, 0.6866, 0.8218], ["O", 0.2698, 0.1899, 0.6676], ["Al", 0.9039, 0.5957, 0.8733], ["O", 0.7407, 0.8365, 0.5372], ["O", 0.7976, 0.0795, 0.9015], ["O", 0.6886, 0.7765, 0.4615], ["O", 0.9634, 0.8447, 0.5122], ["Al", 0.885, 0.5559, 0.553], ["Al", 0.4217, 0.0066, 0.8518], ["N", 0.592, 0.6611, 0.7984], ["Al", 0.3689, 0.0684, 0.6605], ["O", 0.1314, 0.5498, 0.7838], ["Al", 0.103, 0.36, 0.5355], ["Al", 0.3227, 0.3415, 0.4832], ["Al", 0.0868, 0.646, 0.5813], ["N", 0.3902, 0.865, 0.981], ["N", 0.9125, 0.4372, 0.6803], ["O", 0.0544, 0.1438, 0.7768], ["N", 0.7865, 0.2526, 0.7243], ["N", 0.9654, 0.9054, 0.8851], ["N", 0.4755, 0.0321, 0.9034], ["O", 0.5268, 0.6823, 0.7134], ["N", 0.2537, 0.0471, 0.9545], ["Al", 0.5778, 0.7948, 0.832], ["Al", 0.7697, 0.6743, 0.7808], ["N", 0.3731, 0.3784, 0.4318], ["N", 0.4058, 0.8488, 0.4442], ["Al", 0.8937, 0.8894, 0.7245], ["Al", 0.9793, 0.0072, 0.6271], ["Al", 0.6483, 0.1023, 0.9149], ["Al", 0.2316, 0.0708, 0.5658], ["Al", 0.11, 0.1651, 0.491], ["O", 0.486, 0.2559, 0.5993], ["N", 0.8652, 0.8887, 0.4342], ["O", 0.2781, 0.0004, 0.7625], ["O", 0.2271, 0.226, 0.4586], ["Al", 0.0921, 0.8163, 0.6912], ["O", 0.628, 0.0209, 0.7403], ["N", 0.7975, 0.7593, 0.7334], ["O", 0.839, 0.45, 0.8653], ["O", 0.1309, 0.5688, 0.627], ["N", 0.4211, 0.8588, 0.8252], ["Al", 0.8757, 0.1317, 0.5342], ["O", 0.3864, 0.6495, 0.6557], ["N", 0.8941, 0.0053, 0.5779], ["Al", 0.5998, 0.906, 0.5499], ["O", 0.787, 0.5154, 0.7657], ["Al", 0.9051, 0.8223, 0.9287], ["N", 0.2091, 0.7322, 0.4836], ["Al", 0.6276, 0.1302, 0.4905], ["N", 0.4505, 0.3936, 0.6904], ["O", 0.8759, 0.3718, 0.9825], ["N", 0.6492, 0.0981, 0.9735], ["N", 0.594, 0.2429, 0.8851], ["N", 0.3535, 0.0129, 0.6052], ["O", 0.421, 0.9303, 0.6887], ["N", 0.4019, 0.5054, 0.7792], ["Al", 0.8195, 0.2626, 0.6711], ["Al", 0.2868, 0.84, 0.7907], ["O", 0.7711, 0.0491, 0.5011], ["O", 0.1401, 0.9004, 0.8154], ["O", 0.6363, 0.9931, 0.5959], ["N", 0.6907, 0.2862, 0.4757], ["O", 0.6475, 0.5107, 0.9161], ["O", 0.0582, 0.8891, 0.7373], ["N", 0.5195, 0.0502, 0.4602], ["Al", 0.1294, 0.9324, 0.8704], ["Al", 0.2285, 0.2193, 0.8564], ["Al", 0.7785, 0.4867, 0.6488], ["Al", 0.5015, 0.091, 0.5958], ["Al", 0.4245, 0.3642, 0.7514], ["O", 0.9326, 0.7059, 0.5805], ["O", 0.6052, 0.4292, 0.5562], ["Al", 0.7189, 0.3591, 0.585], ["O", 0.8691, 0.128, 0.645], ["O", 0.8025, 0.7148, 0.9015], ["N", 0.2532, 0.8225, 0.8981], ["Al", 0.13, 0.5774, 0.4928], ["Al", 0.7265, 0.9953, 0.7861], ["O", 0.2256, 0.8309, 0.6631], ["O", 0.2452, 0.6959, 0.8223], ["Al", 0.3546, 0.9326, 0.9311], ["O", 0.9662, 0.8984, 0.6684], ["O", 0.8233, 0.484, 0.5964], ["N", 0.3077, 0.7301, 0.743], ["N", 0.6413, 0.4072, 0.827], ["Al", 0.3084, 0.7876, 0.5305], ["N", 0.5339, 0.1189, 0.6604], ["N", 0.2843, 0.2864, 0.9056], ["Al", 0.8097, 0.4225, 0.8118], ["O", 0.2115, 0.4394, 0.5015], ["O", 0.3628, 0.483, 0.5903], ["O", 0.4684, 0.2601, 0.9611], ["Al", 0.8072, 0.886, 0.4865], ["N", 0.2557, 0.9522, 0.523], ["Al", 0.0771, 0.6613, 0.8245], ["N", 0.266, 0.2816, 0.7506], ["Al", 0.8646, 0.4056, 0.7357], ["Al", 0.5196, 0.5205, 0.8237], ["N", 0.7312, 0.1598, 0.8003], ["N", 0.7165, 0.8813, 0.8247], ["O", 0.5358, 0.7325, 0.8811], ["O", 0.588, 0.7131, 0.9653], ["Al", 0.6814, 0.7332, 0.6958], ["N", 0.0113, 0.1845, 0.9479], ["N", 0.0673, 0.6178, 0.8786], ["Al", 0.276, 0.3219, 0.696], ["Al", 0.8848, 0.1802, 0.7719], ["Al", 0.5336, 0.7279, 0.4743], ["N", 0.4798, 0.8137, 0.523], ["O", 0.0765, 0.6602, 0.703], ["Al", 0.9546, 0.0846, 0.9037], ["Al", 0.118, 0.9988, 0.7723], ["N", 0.3761, 0.5372, 0.8621], ["N", 0.0486, 0.5281, 0.5437], ["O", 0.4501, 0.3391, 0.5142], ["Al", 0.3608, 0.7256, 0.8644], ["N", 0.8683, 0.386, 0.4331], ["Al", 0.3509, 0.1479, 0.7758], ["Al", 0.1697, 0.1664, 0.9307], ["O", 0.526, 0.0591, 0.5366], ["Al", 0.1134, 0.8923, 0.4933], ["Al", 0.6783, 0.3951, 0.8831]]}, "definitions": "The barrier for holes is the channel's valence edge less the insulator's, and that for electrons is the insulator's conduction edge less the channel's. By our own rule, the glass's valence edge passes over one filled level for every 20 anions, which in oxides usually puts it 0.2 to 0.7 eV under the highest, and with nitrogen can put it further. Its conduction edge passes over up to as many empty levels that are spread over fewer than ten atoms.", "notes_on_the_results": {"why_null": "On silicon, melts by this potential put the conduction edges of Al₂O₃, AlN and ZrO₂ 0.9 to 1.7 eV below those from internal photoemission. Si₃Ge wasn't compared, but its faces are mostly silicon, so its barriers are left null too where the cations are mostly Al or mostly Zr."}, "run_times": ["r²SCAN and HSE06 on the channel's crystal in our DFT code (8 atoms): 120 s on 16 vCPUs (Intel Xeon).", "melt, quench and vibrations of the glass with PET-MAD, 6 runs (132 atoms): 2,852 to 2,933 s each on 4 vCPUs (AMD EPYC).", "r²SCAN relaxation of the glass in our DFT code, 6 runs (132 atoms): 133 to 817 s each on 16 vCPUs (AMD EPYC, Intel Xeon).", "levels of the glass in our DFT code, once with HSE06 and twice with dielectric-dependent PBE0, 6 runs (132 atoms): 118 to 254 s each on 16 vCPUs (AMD EPYC, Intel Xeon).", "melt and quench of the insulator on the channel with PET-MAD, 10 runs (257 atoms): 1,150 to 2,511 s each on 16 vCPUs (AMD EPYC).", "r²SCAN relaxation of the stack in our DFT code, 10 runs (257 atoms): 114 to 395 s each on 16 vCPUs (AMD EPYC, Intel Xeon)."]}